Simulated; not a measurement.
{"property": "core-level binding energies and their shifts (XPS)", "surface": "hydroxylated α-Al₂O₃(0001), with 15.3 bridging OH per nm²", "species": "What this step leaves on the surface.", "step": "Co-reactant's ligand exchange, on hydroxylated α-Al₂O₃(0001), with 15.3 bridging OH per nm²: first AlMe₂(OiPr) monomer binds at O–H and loses Me as CH₄; and in this step H₂O replaces the grafted group's Me with OH, releasing CH₄", "equation": "O–AlMe(OiPr)* + H₂O → O–Al(OH)(OiPr)* + CH₄", "notation": "A star marks what is bound to the surface. The atoms before a grafted atom count the surface's hydrogens that its ligands have taken, and it may be bonded to more. Me is methyl and OiPr is isopropoxo.", "molecules": ["AlMe₂(OiPr), isopropoxodimethylaluminium (DMAI)", "H₂O, water", "CH₄, methane"], "structure_from": "r²SCAN+rVV10 in our DFT code relaxed it, after a search with a learned potential. In that functional the step's energy is -1.80 eV, where a negative one is downhill. That doesn't show that the step occurs, and the product may have lower forms.", "series": ["Core levels after a step on several surfaces: first AlMe₂(OiPr) monomer binds at X–H and loses Me as CH₄; and in this step H₂O replaces the grafted group's Me with OH, releasing CH₄, changing the surface", "Core levels after a step on hydroxylated α-Al₂O₃(0001), with 15.3 bridging OH per nm²: first a precursor of Al binds at O–H and loses Me as CH₄; and in this step H₂O replaces the grafted group's Me with OH, releasing CH₄, changing the rest of the precursor"], "slab": "The slab was cut from the bulk crystal, with 4 Al–O₃–Al layers, of which the lowest is held. Each outer Al was replaced by three H. Its back is bare and relaxed. Here its cell has 50 Al, 86 O, 28 H and 3 C in all, on 1.37 nm², which makes 0.73 of the added species per nm².", "definition": "A binding energy is the energy that takes one electron out of that atom's core shell, with the other electrons relaxed and the nuclei held, as in the main line of an X-ray photoelectron spectrum (XPS). It counts from the clean face's vacuum level, with the substrate's own lines held where they are on the clean face, as spectra are aligned in practice. A measured spectrum counts from the sample's Fermi level, and so lies several eV lower, so it's the distances between the lines here, the substrate's included, that compare with one. A shift is this line less the other, so that a positive one is a higher binding energy. Its initial-state part is the change in the depth of the shell's Kohn–Sham level without a hole, and its final-state part is the rest, which is negative where the hole is better screened. Satellites, multiplets and vibrations are left out.", "method": "Plane-wave PAW DFT in VASP 6.6.1, in r²SCAN, HSE06 and PBEsol, all on that one structure, with a cutoff of 450 eV, real-space projectors, Gaussian smearing of 0.05 eV, the Γ point, and the Coulomb kernel cut off across the vacuum. The PAW files are Al_GW, O, H and C. Each energy is the difference of two self-consistent total energies, with and without the hole (ΔSCF). The hole is spherical and has no spin, and the rest of the core is frozen. The runs have no spin. The electron leaves the slab. Our own classical correction turns the thin slab, with a hole in every cell, into a thick solid with one hole. It treats the hole as a charge in a layered dielectric (after Komsa and Pasquarello, Phys. Rev. Lett. 110, 095505, 2013), whose permittivity is the slab's own answer to a field in r²SCAN. With a hole the bands' fillings are held, with few or no empty bands, so VASP's warnings of too few bands and of their order are expected. The energy is minimised until a step gains under 3 meV, or for at most 16 steps (twice, if those still gain over 30), in PBEsol from the ground state's orbitals, and then in each other functional from the last one's. That aims at the state which grows out of the ground state, though where the hole pulls an empty level down, electrons can drift into it. Charges are Bader's, from critic2, and count the hole's own. They're only a rough guide to a shift, since a hole makes its atom's basin swell, and the border between two atoms of one element moves easily. So a species' gain of Bader electrons overstates what the hole draws from the slab, most of all where its atom is bonded to the surface. A bond here is a distance within about 0.4 Å of the sum of two covalent radii. For H that is 0.3 Å, so a line's fragment may be named without an H that bridges to the surface.", "scale": "The calculation gives only differences, so each functional is made to match one measured line of each element, which no shift depends on: Al 2p3/2 at 72.7 eV from the Fermi level in aluminium (as given by Preobrajenski et al., 2021), with HSE06 made to match r²SCAN on AlCl3 gas instead; O 1s at 539.9 eV in H2O gas (as given by Ozaki et al., 2016); C 1s at 290.84 eV in CH4 gas (as given by Wang and Chong, 2025). ", "known_errors": "Our lab check was on OH, water and small molecules on oxides, half of them on TiO₂. r²SCAN missed 14 measured shifts between two lines of one element in one sample by 0.30 eV on average, or 11% of their mean size (HSE06 by 0.31 eV and PBEsol by 0.29 eV), and by 1.1 at most, and had the right sign in 14 of the 14 of 0.2 eV or more. It missed 4 distances between lines of unlike elements by 0.34 eV on average, or 0.16% (HSE06 by 0.26 eV and PBEsol by 0.53 eV), and by 0.5 at most. That met our own marks. It had no case like this one, with such a species on this sort of substrate, so these values' errors may be larger. The scale of Al is set in a metallic crystal, and carries over to other materials less well. On such scales r²SCAN's binding energies of gases were off from measurements by -0.1 to +0.1 eV for Sn, -1.2 to -0.3 eV for Ti, -1.1 to -0.3 eV for Cr, +0.3 to +0.4 eV for Fe and +0.2 to +0.9 eV for Co (at most 0.3%), and no other element was tested. A distance between such a line and another element's has that error too, and shifts between like compounds should be surer. On the molecules by which we chose the PAW files, r²SCAN's shifts differed on average from those of all-electron PySCF, whose whole core relaxes, by 0.15 eV for Al (6%; 6 molecules; 0.09 eV in the final-state part alone), 0.03 eV for O (2%; 8 molecules; 0.05 eV in the final-state part alone) and 0.05 eV for C (1%; 10 molecules; 0.03 eV in the final-state part alone). In tests on a few insulators and semiconductors, a line moved by 0.03 eV on average and 0.16 at most with the holes twice as far apart, at the same coverage (21 holes, in PBEsol); by 0.03 eV on average and 0.10 at most with a thicker slab (9 holes, in PBEsol); by 0.01 eV on average and 0.08 at most with a finer k-mesh (15 holes, in PBEsol); by 0.03 eV on average and 0.13 at most with a cutoff of 600 eV and exact projectors (9 holes, in r²SCAN). Between our thin slabs of one compound, the distance of the substrate's own lines from each other varies by up to about 0.4 eV (0.7 in SrTiO₃). No shift of a surface species from a free molecule was checked against measurements, and such a one also has the error of the face's vacuum level. The lines are for this coverage, and include the field of the species in the other cells. In three PBEsol tests outside metals, a quarter of the coverage moved a line by 0.14 to 0.37 eV, or 14 to 27% of the species' change to the vacuum level. A line also depends on its structure: bonds 0.02 Å shorter moved one molecule's Hf 4f by 0.22 eV.", "substrate": {"about": "Its own lines are of a hole on one atom near the clean slab's middle, which is only 4 Å under its outermost atoms, moved by their initial-state shifts to the mean of that element's atoms there.", "binding_energy_eV": {"Al 2p3/2": {"r²SCAN": 77.52, "HSE06": 77.42, "PBEsol": 77.28}, "O 1s": {"r²SCAN": 534.24, "HSE06": 534.16, "PBEsol": 534.34}}, "standard_deviation_of_those_atoms'_levels_in_r²SCAN_eV": {"Al": 0.13, "O": 0.04}, "electronic_permittivity_in_the_slab's_middle_in_r²SCAN": 3.1, "change_of_the_vacuum_level_from_the_clean_face's_in_r²SCAN_eV": 0.51}, "lines": [{"line": "Al 2p3/2", "atom": "Al1", "which_is": "Al in C3H8AlO2, bonded to 2 O, and to 3 O of the surface", "atoms_like_it_with_itself": 1, "bond_lengths_ang": {"O": [1.77, 1.85], "surface O": [1.75, 1.91, 2.06]}, "height_over_the_clean_face's_outermost_heavy_atom_ang": 1.0, "binding_energy_eV": {"r²SCAN": 77.86, "HSE06": 77.79, "PBEsol": 77.66}, "shifts": [{"from": "the substrate's own line", "eV": {"r²SCAN": 0.33, "HSE06": 0.37, "PBEsol": 0.38}, "initial-state_part_in_r²SCAN_eV": -0.09, "final-state_part_in_r²SCAN_eV": 0.42}, {"from": "free AlMe2(OiPr)'s Al bonded to O and 2 C", "eV": {"r²SCAN": -1.58, "HSE06": -1.64, "PBEsol": -1.71}, "initial-state_part_in_r²SCAN_eV": -0.8, "final-state_part_in_r²SCAN_eV": -0.78}], "in_r²SCAN": {"bader_charge_without_and_with_the_hole_e": [2.5, 2.96], "species'_gain_of_bader_electrons_with_the_hole": 0.32, "correction_for_the_hole's_images_already_included_eV": 2.37}}, {"line": "O 1s", "atom": "O2", "which_is": "O in C3H8AlO2, bonded to C and Al", "atoms_like_it_with_itself": 1, "bond_lengths_ang": {"C": [1.41], "Al": [1.85]}, "hydrogen_bonds": ["accepted from O, 1.59 Å from the H"], "height_over_the_clean_face's_outermost_heavy_atom_ang": 2.1, "binding_energy_eV": {"r²SCAN": 534.74, "HSE06": 534.67, "PBEsol": 534.9}, "shifts": [{"from": "the substrate's own line", "eV": {"r²SCAN": 0.5, "HSE06": 0.51, "PBEsol": 0.56}, "initial-state_part_in_r²SCAN_eV": 0.11, "final-state_part_in_r²SCAN_eV": 0.39}, {"from": "free AlMe2(OiPr)'s O bonded to C and Al", "eV": {"r²SCAN": -2.06, "HSE06": -2.08, "PBEsol": -2.02}, "initial-state_part_in_r²SCAN_eV": -1.21, "final-state_part_in_r²SCAN_eV": -0.85}], "in_r²SCAN": {"bader_charge_without_and_with_the_hole_e": [-1.36, -0.78], "species'_gain_of_bader_electrons_with_the_hole": 0.15, "correction_for_the_hole's_images_already_included_eV": 2.52}}, {"line": "C 1s", "atom": "C3", "which_is": "C in C3H8AlO2, bonded to H, O and 2 C", "atoms_like_it_with_itself": 1, "bond_lengths_ang": {"H": [1.11], "O": [1.41], "C": [1.52, 1.53]}, "height_over_the_clean_face's_outermost_heavy_atom_ang": 3.2, "binding_energy_eV": {"r²SCAN": 290.3, "HSE06": 290.33, "PBEsol": 290.35}, "shifts": [{"from": "free AlMe2(OiPr)'s C bonded to H, O and 2 C", "eV": {"r²SCAN": -1.59, "HSE06": -1.61, "PBEsol": -1.59}, "initial-state_part_in_r²SCAN_eV": -0.82, "final-state_part_in_r²SCAN_eV": -0.77}], "in_r²SCAN": {"bader_charge_without_and_with_the_hole_e": [0.68, -0.51], "species'_gain_of_bader_electrons_with_the_hole": 0.1, "correction_for_the_hole's_images_already_included_eV": 2.65}}, {"line": "O 1s", "atom": "O4", "which_is": "O in C3H8AlO2, bonded to H and Al", "atoms_like_it_with_itself": 1, "bond_lengths_ang": {"H": [0.96], "Al": [1.77]}, "height_over_the_clean_face's_outermost_heavy_atom_ang": 2.3, "binding_energy_eV": {"r²SCAN": 535.31, "HSE06": 535.23, "PBEsol": 535.35}, "shifts": [{"from": "the substrate's own line", "eV": {"r²SCAN": 1.07, "HSE06": 1.07, "PBEsol": 1.01}, "initial-state_part_in_r²SCAN_eV": 0.07, "final-state_part_in_r²SCAN_eV": 1.0}, {"from": "free H2O's O bonded to 2 H", "eV": {"r²SCAN": -4.59, "HSE06": -4.67, "PBEsol": -4.55}, "initial-state_part_in_r²SCAN_eV": -2.24, "final-state_part_in_r²SCAN_eV": -2.35}], "in_r²SCAN": {"bader_charge_without_and_with_the_hole_e": [-1.44, -0.85], "species'_gain_of_bader_electrons_with_the_hole": 0.13, "correction_for_the_hole's_images_already_included_eV": 2.51}}, {"line": "C 1s", "atom": "C5", "which_is": "C in C3H8AlO2, bonded to 3 H and C", "atoms_like_it_with_itself": 2, "bond_lengths_ang": {"H": [1.09, 1.09, 1.09], "C": [1.53]}, "height_over_the_clean_face's_outermost_heavy_atom_ang": 3.1, "binding_energy_eV": {"r²SCAN": 288.62, "HSE06": 288.63, "PBEsol": 288.63}, "shifts": [{"from": "free AlMe2(OiPr)'s C bonded to 3 H and C", "eV": {"r²SCAN": -1.67, "HSE06": -1.67, "PBEsol": -1.69}, "initial-state_part_in_r²SCAN_eV": -0.8, "final-state_part_in_r²SCAN_eV": -0.87}], "in_r²SCAN": {"bader_charge_without_and_with_the_hole_e": [-0.01, -1.1], "species'_gain_of_bader_electrons_with_the_hole": 0.09, "range_of_the_like_atoms'_initial-state_shifts_from_this_one_eV": [0.0, 0.19], "correction_for_the_hole's_images_already_included_eV": 2.63}}, {"line": "O 1s", "atom": "O6", "which_is": "surface O bonded to H and 2 Al, and to Al of the species", "atoms_like_it_with_itself": 1, "bond_lengths_ang": {"H": [0.97], "Al": [1.86, 2.0], "species Al": [2.06]}, "height_over_the_clean_face's_outermost_heavy_atom_ang": 0.0, "binding_energy_eV": {"r²SCAN": 536.23, "HSE06": 536.16, "PBEsol": 536.22}, "shifts": [{"from": "the substrate's own line", "eV": {"r²SCAN": 1.99, "HSE06": 2.0, "PBEsol": 1.88}, "initial-state_part_in_r²SCAN_eV": 1.25, "final-state_part_in_r²SCAN_eV": 0.74}], "in_r²SCAN": {"bader_charge_without_and_with_the_hole_e": [-1.52, -0.97], "correction_for_the_hole's_images_already_included_eV": 2.25}}, {"line": "O 1s", "atom": "O7", "which_is": "surface O bonded to H and 2 Al, and to Al of the species", "atoms_like_it_with_itself": 1, "bond_lengths_ang": {"H": [0.97], "Al": [1.87, 2.17], "species Al": [1.91]}, "height_over_the_clean_face's_outermost_heavy_atom_ang": 0.1, "binding_energy_eV": {"r²SCAN": 536.82, "HSE06": 536.75, "PBEsol": 536.77}, "shifts": [{"from": "the substrate's own line", "eV": {"r²SCAN": 2.58, "HSE06": 2.6, "PBEsol": 2.43}, "initial-state_part_in_r²SCAN_eV": 1.85, "final-state_part_in_r²SCAN_eV": 0.73}], "in_r²SCAN": {"bader_charge_without_and_with_the_hole_e": [-1.49, -0.94], "correction_for_the_hole's_images_already_included_eV": 2.26}}, {"line": "O 1s", "atom": "O8", "which_is": "surface O bonded to 2 Al, and to Al of the species", "atoms_like_it_with_itself": 1, "bond_lengths_ang": {"Al": [1.8, 1.87], "species Al": [1.75]}, "height_over_the_clean_face's_outermost_heavy_atom_ang": 0.0, "binding_energy_eV": {"r²SCAN": 533.85, "HSE06": 533.77, "PBEsol": 533.96}, "shifts": [{"from": "the substrate's own line", "eV": {"r²SCAN": -0.39, "HSE06": -0.39, "PBEsol": -0.38}, "initial-state_part_in_r²SCAN_eV": -0.79, "final-state_part_in_r²SCAN_eV": 0.4}], "in_r²SCAN": {"bader_charge_without_and_with_the_hole_e": [-1.65, -0.92], "correction_for_the_hole's_images_already_included_eV": 2.25}}], "agreement_of_the_functionals": {"shifts_whose_sign_they_agree_on": 11, "shifts_whose_sign_they_disagree_on": 0, "their_mean_span": "0.07 eV, or 4% of the shifts' mean size"}, "clean_face's_top_atoms'_binding_energies_in_r²SCAN_eV": ["O bonded to H and 2 Al, 0.0 Å deep: 535.89", "Al bonded to 6 O, 0.9 Å deep: 77.47", "Al bonded to 6 O, 1.2 Å deep: 77.80", "O bonded to 4 Al, 2.2 Å deep: 534.48"], "structure": {"about": "In Å, with z along the outward normal. The atoms with lines are numbered, and the rest of the species and the slab's nearest atoms follow.", "cell_ang": [[12.576, 0.0, 0.0], [-6.288, 10.891, 0.0], [0.0, 0.0, 22.0]], "atoms": ["Al1 0.00 0.00 0.00", "O2 -1.49 0.22 1.06", "C3 -1.61 1.00 2.23", "O4 1.07 -0.55 1.31", "C5 -0.79 2.29 2.14", "O6 1.63 -0.74 -1.01", "O7 -1.09 -1.29 -0.87", "O8 -0.12 1.41 -1.03", "C -3.08 1.31 2.47", "H -3.23 1.87 3.40", "H -3.66 0.38 2.52", "H -3.46 1.90 1.64", "H -1.24 0.42 3.09", "H 0.27 2.07 2.00", "H -1.15 2.89 1.30", "H -0.89 2.87 3.06", "H 0.72 -0.53 2.20", "H -1.71 -1.56 -0.18", "H 2.05 -1.02 -0.18", "H -2.46 0.59 -0.15", "Al -1.64 1.88 -1.87", "Al 2.82 0.36 -1.93", "Al 1.01 2.37 -2.18", "Al -0.76 -2.81 -1.92", "Al 1.94 -2.28 -2.26", "Al -2.61 -0.67 -2.29", "H -4.46 3.23 -0.15", "H 0.98 -2.99 -0.15", "O -2.09 3.42 -1.00", "H -1.33 4.02 -0.97", "H 0.97 3.54 -0.15", "O -2.80 0.75 -1.07", "O 2.43 1.86 -1.00", "O -0.55 2.83 -3.16", "O 0.75 3.87 -1.02", "O 3.10 -1.11 -3.16", "O 3.29 -2.78 -1.01", "O 0.78 -3.24 -1.06", "O 1.45 0.80 -3.17", "O -3.73 -1.63 -0.99", "O -2.16 -2.30 -3.11"]}, "run_times": ["the ground state of a slab in VASP, in PBEsol and then r²SCAN and then HSE06, with its answer to a field (167 atoms): 1,668 s on 16 vCPUs (Intel Xeon).", "a core hole of a slab in VASP, in PBEsol and then r²SCAN and then HSE06, 8 runs (167 atoms): 850 to 1,350 s each on 16 vCPUs (AMD EPYC, Intel Xeon)."]}